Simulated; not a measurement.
{"formula": "Cu2CoSnS4", "space_group": "I-42m", "property": "relaxed structure and ground state", "method": {"name": "vdW-DF-cx", "program": "VASP 6.6.1", "in_general": "The crystal is relaxed with density functional theory in VASP, a plane-wave PAW code, using vdW-DF-cx, a nonlocal van der Waals functional, with spin. DFT starts from a learned potential's guess (PET-MAD or PET-OMat) where that lies near the starting structure, and from the starting structure too where the guess goes far. A few collinear magnetic orders are tried wherever a moment survives, and the relaxation keeps the starting symmetry unless such an order lowers it. All this is at 0 K, for perfectly ordered crystals, without zero-point energy, spin–orbit coupling or a Hubbard U. VASP gives the energies, forces and stresses, and our own optimiser moves the atoms and the cell, with the stress corrected for the finite cutoff.", "caveats": ["This functional's exchange is a GGA's, which makes a magnetic insulator's gap far too narrow, or closes it. In our test rev-vdW-DF2 gave NiCl₂ 1.0 eV, where HSE06 gave 4.2.", "The ground state's runs didn't search the filling of the open d or f shell, so a state of lower energy, perhaps with a gap, may have been missed."]}, "notes": ["This functional's exchange is a GGA's, which makes a magnetic insulator's gap far too narrow, or closes it. In our test rev-vdW-DF2 gave NiCl₂ 1.0 eV, where HSE06 gave 4.2."], "caution": "Some of these results are doubtful; see the notes after them.", "structure": {"cell": {"a": 5.352, "c": 10.557}, "sites": [["Cu", "4d", 0, 0.5, 0.25], ["Co", "2a", 0, 0, 0], ["Sn", "2b", 0, 0, 0.5], ["S", "8i", 0.2289, 0.2289, 0.1316]], "relaxed_in": "vdW-DF-cx", "starting_structure": "a measured one from the Crystallography Open Database", "before_relaxation": {"space_group": "I-42m", "cell": {"a": 5.396, "c": 10.789}, "sites": [["Cu", "4d", 0, 0.5, 0.25], ["Co", "2a", 0, 0, 0], ["Sn", "2b", 0, 0, 0.5], ["S", "8i", 0.2421, 0.2421, 0.1332]]}}, "values": {"volume_Å3_per_atom": 18.9, "density_g_per_cm3": 4.76, "formation_energy_eV_per_atom": -0.329, "band_gap_eV": 0.0, "magnetic_order": "antiferromagnetic", "net_spin_moment_μB_per_formula_unit": 0.0, "largest_atomic_spin_moment_μB": 1.83}, "measured": ["Measured at an unlisted temperature: a = 5.396 Å and c = 10.789 Å (Gulay et al., Journal of Alloys and Compounds 377, 306, 2004; COD 1533607). The relaxed volume is 3.7% smaller. In the measured cell, the relaxed fractional coordinates put every atom within 0.11 Å of its measured place. One Co atom's 4 nearest S in the measured crystal lie at a mean of 2.34 Å, and in the relaxed one the same atoms lie at a mean of 2.22 Å. Either the calculation or the measurement may be at fault, since published coordinates are often much less sure than the cell."], "notes_on_the_results": {"notes": ["Relaxed Cu₂CoSnS₄: space group I-42m, 8 atoms in the primitive cell, 18.90 Å³ per atom, 4.76 g/cm³", "Neighbours: Cu has 4 S at 2.27 Å [CuS₄ tetrahedron]. Co has 4 S at 2.22 Å [CoS₄ tetrahedron, angles 103 to 113°]. Sn has 4 S at 2.48 Å [SnS₄ tetrahedron]. S has 1 Co at 2.22 Å, 2 Cu at 2.27 Å and 1 Sn at 2.48 Å. The shortest Cu–Co distance is 3.76 Å, Cu–Sn 3.76 Å, Cu–Cu 3.78 Å and Co–Sn 3.78 Å.", "Formation energy: −0.329 eV per atom, from fcc Cu (space group Fm-3m), ferromagnetic hcp Co (space group P6_3/mmc), white Sn (space group I4_1/amd; vdW-DF-cx puts this form 56 meV per atom lower than grey Sn) and orthorhombic S₈ (space group Fddd).", "Magnetism: antiferromagnetic, with no net moment. Spins are opposed in half of the Co–Co pairs at 5.35 Å and in half at 6.50 Å. The spins form alternating (101) layers, 4.8 Å apart. The moments within atomic spheres, whose radii are about 0.4 of each atom's shortest bond and so grow with it, are Cu ±0.04, Co ±1.83, S ±0.05 μB.", "This is the lowest state found from seven collinear starts. On the structure relaxed from parallel spins, rougher runs with fewer k-points give the states these energies in meV per Co, by the share of Co–Co pairs that are opposed: this order (half at 5.37 Å and half at 6.49 Å), −64; none at 5.37 Å and all at 6.49 Å, −54; all at 5.37 Å and half at 6.49 Å, −36; parallel, 0. With each relaxed and with the full k-points, this state lies 65 meV per Co below parallel spins. The list leaves out the state without moments, which lies at +349.", "By our own fit to the orders' energies, the couplings compete. So a non-collinear order, which this search leaves out, is likely to be lower.", "This order strains the crystal by up to 0.2% and shifts atoms by up to 0.02 Å, which is averaged out in the structure above.", "Band gap (vdW-DF-cx): none, or under 0.05 eV, as the valence and conduction bands touch or nearly do. They are at most 0.01 eV apart, and the search goes no further. The density of states at the Fermi level, averaged over about 0.1 eV, is 0.09 per eV per atom."]}, "run_times": {"this_calculation": ["VASP, vdW-DF-cx single point, 9 runs (8 atoms): from 39 s (32 k-points, spin-polarised, light settings) to 1.7 min (288 k-points, spin-polarised) on 16 vCPUs, summing to 11 min.", "VASP, vdW-DF-cx single point, 6 runs (16 atoms, spin-polarised): from 1.9 min (72 k-points, light settings) to 5.2 min (144 k-points) on 32 vCPUs, summing to 21 min.", "The learned potential PET-OMat, finite-difference Hessian to precondition DFT's relaxation, 6 runs: from 10 s to 12 s (both of those: 8 atoms) on 4 vCPUs (AMD EPYC), summing to 64 s.", "VASP, vdW-DF-cx relaxation, 4 runs (8 atoms): from 2.9 min (147 k-points, 4 steps) to 9.3 min (288 k-points, spin-polarised, 4 steps) on 16 vCPUs, summing to 25 min.", "VASP, vdW-DF-cx relaxation, 2 runs (16 atoms, 64 k-points, spin-polarised, 3 steps): 6.4 to 9.5 min each on 32 vCPUs (Intel Xeon).", "VASP, vdW-DF-cx single point with band energies (16 atoms, 144 k-points, bands at 197 k-points, spin-polarised): 19 min on 32 vCPUs (AMD EPYC).", "Together these used 39 vCPU-hours."]}}